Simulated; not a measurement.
{"material": "amorphous SiO₂/largely crystalline HfO₂ with an oxide layer of 75% Nb and 25% Be", "family": "dipole layers between amorphous silica and largely crystalline hafnia", "design": {"dopant": "Nb", "codopant": "Be", "share": 25}, "added_cations_1e14_per_cm2": {"Be": 1.81, "Nb": 5.44}, "method": "Learned potentials made this structure. NEP89 quenched the two films, and PET-MAD relaxed them, and then, with every mass set to 25 u, melted the middle of the stack at 5000 K, held it at 3200 K for 4.5 ps, cooled it to 1400 K in 9 ps and then to 100 K, and relaxed it. r²SCAN at 500 eV (PAW, Γ point, dipole correction) then relaxed it for up to 12 steps, towards 0.12 eV/Å. Atoms tagged 0 stayed where the potentials put them, and those tagged 2 moved as one body. The undoped stacks' and crystalline oxides' values were calculated beforehand in the DFT code, with the same PAW files. A threshold shift is the vacuum step of a blank, which is the same stack with a layer of HfO₂, less this stack's.", "check_against_measurements": "This method missed its check: for six elements, differences between mean shifts were 0.32 V off, where 0.25 was allowed and predicting no change gives 0.44. That supports a large change's direction, and not its size. The other quantities are unchecked. No measured shift was compared for Be. No measured shift was compared for Nb.", "limits": "There is no silicon channel, gate metal or fixed charge, and the layer was put at the interface by hand. The potentials have no explicit long-range electrostatics. PET-MAD's energies favour large dipoles more than r²SCAN's do, so it probably exaggerates differences between layers. The slab's free faces can set its gap. The melt's height is fixed by an assumed volume for each oxide, which the added thickness mostly repeats.", "note": "This is one small glass. Its step scatters from glass to glass by 0.6 to 1.2 V, depending on the layer, so only the mean of many is a prediction. A state's shares are as the DFT code divides it among the atoms, and another division would give other shares.", "zero_of_the_shifts": "The blank only adds HfO₂ to HfO₂, which should shift nothing, yet its vacuum step lies 0.26 ± 0.05 V from that of the stack with no layer, for an unknown cause. So the zero of these shifts is unsure by about that much, and those from the blank were mostly more negative than the measured ones. This layer's mean shift is negative from the blank and positive from the stack with no layer, so the calculation doesn't show which way it moves a threshold.", "threshold_shift_of_all_cells_V": {"mean": -0.161, "standard_error": 0.064, "cells": 128, "mean_from_the_stack_with_no_layer": 0.104}, "r2SCAN": {"vacuum_step_hafnia_less_silica_eV": -1.933, "slab_gap_eV": 2.623, "highest_filled_state_shares": {"Si": 0.05, "O": 0.94, "Hf": 0.0, "Nb": 0.0, "Be": 0.02}, "lowest_empty_state_shares": {"Si": 0.0, "O": 0.31, "Hf": 0.02, "Nb": 0.66, "Be": 0.0}, "threshold_shift_V": 0.972, "largest_force_left_eV_per_angstrom": 0.093, "dopants": {"Be": {"effective_coordination_number": 3.66, "oxygen_bond_angstrom": 1.611, "share_of_its_oxygens_on_Si": 0.67, "share_of_its_oxygens_on_Hf": 0.0}, "Nb": {"effective_coordination_number": 4.34, "oxygen_bond_angstrom": 1.901, "share_of_its_oxygens_on_Si": 0.14, "share_of_its_oxygens_on_Hf": 0.43}}, "Si_O_Si_bridges": 45, "oxygens_on_one_Si": 6, "O_O_bonds": 0}, "structure_from_the_learned_potentials": {"cell_angstrom": [10.5, 10.5, 29.0], "elements": "Si O Si O O Si Si O Si O O O O Si O Si O O O O Si O Si O O Si Si Si O O O O Si O O Si O O O Si O O O Si O Si O O O O O O O Si Si O O O O O O O Si Si Si O Si O O Si O O Hf Hf Hf Hf Hf O O O Hf Hf O Hf Hf O O O O O O Hf O O O O O O Hf Hf O Hf O O O O O O Hf O O O Hf O Hf O Hf Hf O O O O O Hf O Hf O O O O O Hf Hf O Hf Hf O O O O O O O O O Nb O O O O O Be O O Nb Nb O Nb O Be Nb O O O O O Nb O O", "tags": "1111001010010000000001011110000101010010101000101011001100011111111100112221222221112211211212121111121211121212221211212212121212211221211121221111111111111111111111111", "positions_angstrom": [[7.27, 4.798, 8.997], [5.697, 3.043, 12.33], [0.612, 1.632, 11.121], [9.983, 0.906, 12.094], [0.617, 8.298, 5.628], [5.634, 7.336, 8.308], [5.712, 4.493, 11.503], [6.863, 6.361, 8.758], [8.406, 1.211, 11.757], [8.092, 10.269, 7.704], [0.619, 5.64, 5.763], [4.964, 8.006, 9.599], [3.835, 1.949, 5.137], [0.667, 4.243, 6.593], [4.625, 6.351, 7.482], [8.202, 0.136, 6.109], [4.425, 3.103, 7.379], [7.179, 9.641, 5.297], [0.771, 4.534, 8.192], [8.822, 2.155, 8.338], [4.677, 1.736, 8.217], [6.082, 4.174, 9.947], [8.435, 2.931, 6.971], [2.375, 9.832, 9.722], [6.741, 5.628, 12.098], [2.909, 5.98, 11.474], [3.204, 0.47, 10.532], [1.352, 7.004, 6.223], [7.817, 1.752, 5.986], [5.42, 7.312, 5.136], [9.778, 3.491, 6.271], [10.367, 8.948, 10.121], [3.579, 0.453, 5.78], [9.598, 5.076, 12.347], [2.006, 3.444, 6.161], [4.626, 8.441, 11.12], [9.753, 10.49, 5.629], [1.272, 7.04, 7.857], [3.386, 7.56, 11.661], [5.799, 8.831, 5.702], [5.939, 8.163, 12.025], [2.869, 7.014, 5.675], [2.155, 1.245, 11.555], [7.788, 0.97, 8.752], [6.238, 1.427, 8.541], [0.658, 9.84, 6.125], [8.625, 4.567, 9.851], [2.009, 0.063, 5.57], [10.486, 6.387, 9.998], [0.725, 9.852, 7.734], [7.97, 0.58, 10.318], [8.271, 2.817, 11.732], [3.978, 0.544, 7.358], [3.627, 3.347, 5.983], [9.899, 7.597, 10.889], [0.405, 0.97, 9.663], [5.976, 8.555, 7.295], [4.214, 4.76, 5.384], [7.401, 4.099, 7.494], [7.459, 0.54, 12.954], [8.271, 7.526, 10.91], [3.887, 1.647, 9.645], [7.236, 7.193, 12.117], [1.156, 5.901, 9.012], [9.325, 4.0, 11.235], [4.236, 5.06, 11.66], [0.813, 9.95, 9.305], [10.439, 7.527, 12.411], [4.566, 9.791, 5.219], [4.319, 6.324, 5.879], [0.244, 3.189, 10.966], [2.494, 5.767, 9.891], [6.862, 4.442, 22.332], [9.449, 2.689, 23.431], [4.199, 9.691, 23.424], [2.466, 4.479, 18.478], [9.451, 9.688, 23.428], [8.302, 0.942, 23.856], [5.453, 6.19, 21.848], [2.731, 6.191, 22.043], [1.615, 4.442, 22.335], [5.215, 6.082, 19.667], [4.02, 4.376, 19.95], [10.301, 2.766, 19.721], [9.448, 6.188, 23.43], [5.493, 4.444, 23.807], [9.324, 4.605, 19.725], [1.68, 4.754, 16.418], [0.242, 7.944, 23.797], [4.104, 7.797, 19.83], [1.446, 10.235, 15.156], [1.615, 7.942, 22.327], [1.391, 0.865, 20.208], [8.301, 4.442, 23.859], [9.107, 9.596, 18.031], [0.242, 4.437, 23.805], [6.517, 9.619, 18.358], [1.298, 4.472, 20.211], [2.715, 7.778, 18.228], [2.612, 1.092, 18.5], [4.092, 1.089, 19.907], [6.864, 7.937, 22.329], [3.369, 9.682, 18.576], [2.728, 2.694, 22.047], [9.275, 8.049, 20.097], [3.631, 0.829, 16.568], [0.711, 7.949, 16.751], [0.204, 2.684, 21.849], [5.27, 2.735, 19.757], [7.983, 6.188, 22.037], [6.557, 7.92, 20.267], [5.45, 2.7, 21.848], [6.866, 0.942, 22.329], [2.728, 9.692, 22.036], [0.048, 9.751, 19.716], [5.491, 0.943, 23.796], [7.829, 0.821, 18.564], [5.05, 9.645, 19.771], [8.302, 7.934, 23.856], [8.657, 2.663, 18.326], [7.978, 2.693, 22.042], [3.052, 7.945, 23.854], [9.337, 0.89, 19.954], [4.199, 2.693, 23.433], [1.365, 8.078, 19.984], [1.613, 0.941, 22.329], [3.868, 2.959, 17.892], [3.052, 0.94, 23.855], [4.334, 2.906, 14.741], [0.201, 9.693, 21.843], [5.493, 7.942, 23.8], [7.8, 7.998, 18.686], [8.047, 4.7, 18.063], [3.051, 4.445, 23.864], [4.2, 6.192, 23.433], [10.419, 6.332, 19.795], [5.451, 9.687, 21.84], [6.659, 0.999, 20.228], [1.276, 2.717, 18.344], [6.609, 4.338, 19.984], [0.208, 6.187, 21.85], [0.977, 10.404, 17.877], [0.242, 0.937, 23.803], [7.975, 9.689, 22.047], [7.993, 7.74, 13.47], [10.478, 9.655, 16.324], [6.135, 1.881, 17.962], [3.804, 6.07, 18.072], [6.472, 1.758, 15.24], [6.572, 9.335, 15.355], [4.358, 10.06, 11.234], [0.358, 5.861, 12.862], [10.464, 6.248, 14.528], [3.432, 8.444, 16.244], [7.963, 9.701, 14.425], [3.294, 10.024, 15.356], [9.198, 6.544, 18.021], [5.286, 2.811, 16.503], [1.804, 5.567, 12.503], [9.638, 7.471, 13.786], [5.413, 1.796, 13.723], [9.336, 4.602, 16.519], [6.688, 6.332, 18.258], [6.339, 4.222, 16.747], [8.96, 0.28, 15.714], [4.361, 0.204, 13.853], [0.223, 5.839, 16.332], [9.627, 8.653, 14.853], [1.263, 6.172, 18.322]]}, "structure_after_r2SCAN": {"cell_angstrom": [10.5, 10.5, 29.0], "elements": "Si O Si O O Si Si O Si O O O O Si O Si O O O O Si O Si O O Si Si Si O O O O Si O O Si O O O Si O O O Si O Si O O O O O O O Si Si O O O O O O O Si Si Si O Si O O Si O O Hf Hf Hf Hf Hf O O O Hf Hf O Hf Hf O O O O O O Hf O O O O O O Hf Hf O Hf O O O O O O Hf O O O Hf O Hf O Hf Hf O O O O O Hf O Hf O O O O O Hf Hf O Hf Hf O O O O O O O O O Nb O O O O O Be O O Nb Nb O Nb O Be Nb O O O O O Nb O O", "tags": "1111001010010000000001011110000101010010101000101011001100011111111100112221222221112211211212121111121211121212221211212212121212211221211121221111111111111111111111111", "positions_angstrom": [[7.273, 4.807, 8.982], [5.738, 3.131, 12.27], [0.608, 1.669, 11.12], [9.966, 0.948, 12.091], [0.617, 8.298, 5.628], [5.634, 7.336, 8.308], [5.704, 4.575, 11.461], [6.863, 6.361, 8.758], [8.401, 1.281, 11.735], [8.092, 10.269, 7.704], [0.619, 5.64, 5.763], [4.974, 8.014, 9.6], [3.835, 1.949, 5.137], [0.667, 4.243, 6.593], [4.625, 6.351, 7.482], [8.202, 0.136, 6.109], [4.425, 3.103, 7.379], [7.179, 9.641, 5.297], [0.771, 4.534, 8.192], [8.822, 2.155, 8.338], [4.677, 1.736, 8.217], [6.072, 4.206, 9.922], [8.435, 2.931, 6.971], [2.344, 9.854, 9.736], [6.727, 5.699, 12.076], [2.891, 6.016, 11.462], [3.185, 0.492, 10.53], [1.352, 7.004, 6.223], [7.817, 1.752, 5.986], [5.42, 7.312, 5.136], [9.778, 3.491, 6.271], [10.307, 8.994, 10.064], [3.579, 0.453, 5.78], [9.592, 5.142, 12.328], [2.006, 3.444, 6.161], [4.617, 8.47, 11.108], [9.753, 10.49, 5.629], [1.272, 7.04, 7.857], [3.373, 7.59, 11.63], [5.799, 8.831, 5.702], [5.927, 8.221, 12.03], [2.869, 7.014, 5.675], [2.142, 1.27, 11.555], [7.788, 0.97, 8.752], [6.238, 1.427, 8.541], [0.658, 9.84, 6.125], [8.63, 4.583, 9.833], [2.009, 0.063, 5.57], [10.451, 6.41, 9.961], [0.725, 9.852, 7.734], [7.963, 0.606, 10.325], [8.28, 2.88, 11.723], [3.978, 0.544, 7.358], [3.627, 3.347, 5.983], [9.865, 7.639, 10.822], [0.391, 1.009, 9.662], [5.976, 8.555, 7.295], [4.214, 4.76, 5.384], [7.401, 4.099, 7.494], [7.417, 0.668, 12.937], [8.241, 7.57, 10.882], [3.877, 1.66, 9.642], [7.229, 7.259, 12.11], [1.137, 5.906, 9.002], [9.337, 4.054, 11.223], [4.221, 5.102, 11.637], [0.792, 9.988, 9.296], [10.439, 7.604, 12.329], [4.566, 9.791, 5.219], [4.319, 6.324, 5.879], [0.249, 3.228, 10.973], [2.464, 5.779, 9.894], [6.945, 4.777, 22.223], [9.533, 3.024, 23.322], [4.282, 10.026, 23.314], [2.557, 4.802, 18.378], [9.535, 10.024, 23.319], [8.386, 1.277, 23.747], [5.536, 6.525, 21.739], [2.814, 6.526, 21.934], [1.699, 4.777, 22.226], [5.302, 6.406, 19.561], [4.106, 4.705, 19.855], [10.381, 3.076, 19.62], [9.532, 6.523, 23.321], [5.576, 4.78, 23.698], [9.404, 4.924, 19.63], [1.784, 5.071, 16.343], [0.326, 8.279, 23.688], [4.198, 8.127, 19.736], [1.452, 10.542, 15.058], [1.699, 8.277, 22.218], [1.455, 1.194, 20.096], [8.384, 4.777, 23.75], [9.192, 9.902, 17.933], [0.325, 4.772, 23.696], [6.6, 9.939, 18.249], [1.38, 4.8, 20.105], [2.818, 8.106, 18.159], [2.687, 1.405, 18.392], [4.158, 1.43, 19.814], [6.948, 8.272, 22.22], [3.477, 10.013, 18.495], [2.812, 3.029, 21.938], [9.352, 8.36, 19.985], [3.66, 1.139, 16.466], [0.716, 8.228, 16.621], [0.287, 3.019, 21.74], [5.348, 3.063, 19.647], [8.066, 6.523, 21.928], [6.645, 8.253, 20.155], [5.533, 3.035, 21.738], [6.949, 1.277, 22.22], [2.812, 10.027, 21.926], [0.128, 10.071, 19.607], [5.575, 1.278, 23.687], [7.903, 1.138, 18.457], [5.147, 9.996, 19.668], [8.386, 8.27, 23.747], [8.735, 2.972, 18.247], [8.061, 3.028, 21.933], [3.135, 8.28, 23.745], [9.409, 1.195, 19.848], [4.282, 3.028, 23.324], [1.444, 8.408, 19.896], [1.696, 1.276, 22.22], [3.952, 3.274, 17.8], [3.135, 1.275, 23.745], [4.454, 3.133, 14.655], [0.284, 10.028, 21.734], [5.576, 8.277, 23.691], [7.877, 8.31, 18.57], [8.125, 4.998, 17.966], [3.135, 4.78, 23.755], [4.284, 6.527, 23.324], [10.494, 6.648, 19.686], [5.535, 10.022, 21.731], [6.73, 1.305, 20.122], [1.352, 3.035, 18.246], [6.694, 4.658, 19.886], [0.291, 6.522, 21.741], [1.069, 10.671, 17.767], [0.326, 1.272, 23.694], [8.058, 10.024, 21.938], [8.016, 7.826, 13.443], [10.507, 9.922, 16.212], [6.204, 2.184, 17.878], [3.898, 6.396, 17.982], [6.547, 1.947, 15.236], [6.647, 9.382, 15.381], [4.332, 10.079, 11.23], [0.34, 5.96, 12.815], [10.472, 6.444, 14.465], [3.434, 8.754, 16.198], [7.961, 9.81, 14.371], [3.293, 10.314, 15.281], [9.281, 6.844, 17.9], [5.362, 3.105, 16.398], [1.79, 5.631, 12.508], [9.666, 7.648, 13.707], [5.527, 1.938, 13.687], [9.463, 4.83, 16.484], [6.773, 6.643, 18.162], [6.441, 4.504, 16.634], [8.938, 0.464, 15.611], [4.422, 0.396, 13.816], [0.297, 6.115, 16.26], [9.698, 8.892, 14.711], [1.361, 6.509, 18.236]]}, "run_times": ["melt and quench of 2 cells with the learned potential PET-MAD, 64 runs (169 atoms): 3,645 to 6,798 s each on 4 vCPUs (AMD EPYC).", "r²SCAN relaxation, 128 runs (169 atoms): 113 to 1,267 s each on 16 vCPUs (AMD EPYC, Intel Xeon).", "HSE06 single point, 4 runs (169 atoms): 490 to 841 s each on 16 vCPUs (AMD EPYC, Intel Xeon)."]}